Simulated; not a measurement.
{"formula": "Sc6Co5Ni", "space_group": "Cmmm", "property": "relaxed structure and formation energy", "method": {"name": "r²SCAN", "program": "dft", "known_error": "On magnetic metals in our tests, it missed measured formation enthalpies by 0.08 eV per atom and volumes by 2% on average. Its competing phases and elements may have used any of our builds. Put on one zero, their energies agreed within 0.13 meV per atom in nine of ten, but about one magnetic run in fifty ended in another state."}, "notes": ["A learned potential took the relaxation's first steps, and DFT finished it. No distortion of lower symmetry was looked for, except any that an order of spins or orbitals brings, so the crystal may be unstable against one.", "The hull is built from a list of measured and predicted phases of these elements, in the same method. Most of those were relaxed by a learned potential and then loosely by DFT, which in a few left the potential's cell as it was.", "In our tests the cohesive energies of 22 transition metals missed by 0.4 eV per atom on average, and a compound carries its elements' errors in proportion.", "The states at the Fermi level are averaged over about 0.1 eV.", "A label such as Sc1 counts that element's sites, in the structure's order.", "The formation energy is relative to hcp Sc (ferromagnetic in r²SCAN, unlike the real metal; the moments lower that metal by about 40 meV per Sc atom), ferromagnetic fcc Co (lower in r²SCAN than its usual form) and ferromagnetic fcc Ni.", "Our list of phases has no other structure of this formula, so none was compared.", "r²SCAN puts the magnetic metals Cr, Fe and Co too low in energy beside many of their compounds, so one that has been made can seem unstable, most of all where that element is among its competing phases. In our tests, the formation energies of CoSb, Co₂P, Zr₂Co, HfCo₂, FeGe, FeSi and Cr₃Si lay about 0.1 to 0.2 eV per atom above measured ones, but those of Pt's alloys with Cr or Fe (CrPt₃, FePt, FePt₃ and Fe₃Pt) lay about as far below.", "r²SCAN can give a metal moments that are too large, or that the real one lacks, and can choose the wrong order."], "structure": {"cell": {"a": 4.451, "b": 13.348, "c": 6.29}, "sites": [["Sc", "4k", 0, 0, 0.2465], ["Sc", "8n", 0, 0.3318, 0.2483], ["Co", "2b", 0.5, 0, 0], ["Co", "4i", 0, 0.166, 0], ["Co", "4j", 0, 0.1662, 0.5], ["Ni", "2c", 0.5, 0, 0.5]], "relaxed_in": "r²SCAN", "before_relaxation": {"source": "a calculated one from the Alexandria database", "space_group": "Cmmm", "cell": {"a": 4.412, "b": 13.235, "c": 6.314}, "sites": [["Sc", "4k", 0, 0, 0.247], ["Sc", "8n", 0, 0.3322, 0.2489], ["Co", "2b", 0.5, 0, 0], ["Co", "4i", 0, 0.1663, 0], ["Co", "4j", 0, 0.1663, 0.5], ["Ni", "2c", 0.5, 0, 0.5]]}}, "values": {"formation_energy_eV_per_atom": -0.333, "energy_above_hull_meV_per_atom": 0, "cohesive_energy_eV_per_atom": 4.7, "band_gap_eV": 0.0, "states_at_fermi_level_per_eV_per_atom": 0.35, "unenhanced_sommerfeld_coefficient_mJ_per_K2_per_mol_of_atoms": 0.83, "density_g_per_cm3": 5.54, "volume_Å3_per_atom": 15.57, "magnetic_order": "ferromagnetic", "kind_of_order_is_decided_in_this_method": true, "net_moment_μB_per_formula_unit": 1.74, "dimensions_of_bonding": 3, "is_polar": false, "nearest_neighbours_Å": {"Sc–Co": 2.7, "Sc–Ni": 2.74}, "neighbours": {"Sc1": "6 Co (2 at 2.70, 2 at 2.71 and 2 at 2.73 Å), 2 Ni at 2.74 Å and 6 Sc (1 at 3.10, 4 at 3.16 and 1 at 3.19 Å)", "Sc2": "7 Co at 2.71 to 2.74 Å, 1 Ni at 2.75 Å and 6 Sc (3 at 3.12, 2 at 3.16 and 1 at 3.17 Å)", "Co1": "8 Sc (4 at 2.71 and 4 at 2.74 Å), 4 Co at 3.14 Å and 2 Ni at 3.14 Å", "Co2": "8 Sc (2 at 2.70, 2 at 2.71 and 4 at 2.72 Å) and 6 Co (4 at 3.14 and 2 at 3.16 Å)", "Co3": "8 Sc (2 at 2.72 and 6 at 2.73 Å), 2 Ni at 3.14 Å and 4 Co (2 at 3.14 and 2 at 3.16 Å)", "Ni": "8 Sc (4 at 2.74 and 4 at 2.75 Å) and 6 Co at 3.14 Å"}, "lowest_mixture_of_other_formulas": [{"formula": "Sc4Co3Ni", "space_group": "P4/mmm", "share_of_atoms": 0.667, "formation_energy_eV_per_atom": -0.351, "structure_is_from": "Alexandria"}, {"formula": "ScCo", "space_group": "Pm-3m", "share_of_atoms": 0.333, "formation_energy_eV_per_atom": -0.295, "structure_is_from": "the Materials Project"}], "energy_above_that_mixture_meV_per_atom": -1}, "notes_on_the_results": {"notes": ["The relaxed crystal is itself among the listed phases, one from Alexandria."]}, "run_times": {"relaxation_and_ground_state": ["The learned potential PET-OMat, first guess at the structure, which DFT may not use (12 atoms): 7 s on 4 vCPUs (Intel Xeon).", "r²SCAN single point (12 atoms, 48 k-points, spin-polarised): 34 s on 4 vCPUs (AMD EPYC).", "r²SCAN single point, 3 runs (spin-polarised, light settings): from 30 s (12 atoms, 270 k-points) to 8.3 min (24 atoms, 150 k-points) on 16 vCPUs (AMD EPYC), summing to 13 min.", "r²SCAN relaxation, 5 runs (spin-polarised): from 19 s (12 atoms, 192 k-points, 5 steps) to 1.7 min (24 atoms, 252 k-points, 4 steps) on 16 vCPUs (AMD EPYC), summing to 3.7 min.", "r²SCAN single point (12 atoms, 270 k-points, light settings): 17 s on 4 vCPUs (AMD EPYC).", "r²SCAN single point, 41 runs (spin-polarised): from 10 s (12 atoms, 270 k-points, light settings) to 1.9 min (24 atoms, 150 k-points, light settings) on 16 vCPUs (AMD EPYC), summing to 24 min.", "r²SCAN single point with band energies (12 atoms, 480 k-points, bands at 214 k-points, spin-polarised): 34 s on 16 vCPUs (AMD EPYC).", "Together these used 11 vCPU-hours."]}}